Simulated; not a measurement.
{"formula": "MgPd4Pt", "space_group": "Cmmm", "property": "orbital make-up of the electronic states", "method": {"name": "r²SCAN, with Löwdin's projections of the states", "program": "our DFT code", "known_error": "In our tests on 61 crystals, our DFT code and VASP agreed within 0.05 eV on a centre and 1 point on a share nine times in ten, but another choice of orbitals often changes a share by 10 to 60% of itself, and typically moves a centre by 0.1 eV, or by 0.3 for an early metal's d and 0.7 for a metal's p."}, "notes": ["Our DFT code projects the states on free atoms' orbitals, made orthogonal by Löwdin's method, and our own script averages over energy, so counts and shares are approximate.", "A shell's centre is the mean energy of the middle 80% of its filled states, over all its element's atoms, and its marks are the means around their 10% and 90% points. Its count includes its share of the bonds, so a formally empty shell has one too.", "Energies are from the Fermi level, and states are counted down to −12 eV. A shell may have gaps between its marks, so its centre is a mean and needn't be a level. Weight in a distant band can pull a mark far out, and the centre too.", "Densities of states are of both spins, and are converged to about 5%, except beside narrow peaks and in dips. Those at the Fermi level are averaged over about 0.1 eV, so beside a steep edge they take in its tail.", "The rest of the states lies in shells that aren't named, such as most elements' outer s, or in no orbital, as between the atoms. Most metals' empty p shells aren't projected on, so their neighbours' counts and shares take in part of that weight.", "These states are calculated without spin–orbit coupling, which would split Pt 5d."], "structure": {"cell": {"a": 3.918, "b": 11.72, "c": 3.935}, "sites": [["Mg", "2a", 0, 0, 0], ["Pd", "4i", 0, 0.3356, 0], ["Pd", "4j", 0, 0.167, 0.5], ["Pt", "2c", 0.5, 0, 0.5]], "relaxed_in": "r²SCAN", "starting_structure": "a calculated one from the Alexandria database"}, "values": {"filled_shells": {"Pd 4d": {"electrons_per_atom": 9.4, "centre_eV": -2.63, "lower_mark_eV": -4.7, "upper_mark_eV": -0.7}, "Pt 5d": {"electrons_per_atom": 9.1, "centre_eV": -2.96, "lower_mark_eV": -4.8, "upper_mark_eV": -0.8}}, "states_at_the_fermi_level_per_eV_per_atom": 1.06, "mean_states_per_eV_per_atom_in_ranges_from_the_fermi_level": {"−1.5 to 0 eV": 1.47, "−0.3 to 0 eV": 0.98, "0 to 0.3 eV": 0.78, "0 to 1.5 eV": 0.38}, "shares_at_the_fermi_level_percent": {"Pd 4d": 70, "Pt 5d": 21, "the rest": 9}, "states_at_the_fermi_level_per_eV_per_atom_of_its_element": {"Pd 4d": 1.12, "Pt 5d": 1.3}}, "ground_state": {"method": "r²SCAN", "program": "our DFT code", "energy_above_hull_meV_per_atom": 3, "magnetic_order": "none"}, "notes_on_the_results": {"notes": ["Within 1.5 eV of the Fermi level the density of states, per eV and atom and averaged over about 0.1 eV, is highest (2.01) at −1.05 eV. Within 1.5 eV of the Fermi level it is lowest (0.23) at the upper end of that range."]}, "run_times": {"this_property": ["Our DFT code, r²SCAN single point with density of states (6 atoms, 900 k-points, 5,508-point k-mesh for the density of states): 26 s on 16 vCPUs (AMD EPYC)."]}}